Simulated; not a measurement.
{"formula": "InSiTe3", "space_group": "C2/m", "property": "point defect", "of": {"defect": "I on Te's site", "site": ["Te", "4i", 0.2461, 0, 0.2591]}, "method": {"name": "HSE06 supercell at one k-point, with the atoms held where r²SCAN+rVV10 left them after a search in PBEsol, and corrected for its size", "program": "VASP 6.6.1, with our DFT code for the band gap and the permittivities, and pydefect 0.10.1 for the correction"}, "notes": ["Charges from +1 to −1 were calculated, in a supercell of 50 atoms whose images lie 11.9 Å apart. There, at one mean-value k-point, away from Γ, VASP relaxed eleven defect structures with PBEsol, and then, with r²SCAN+rVV10, the best at each charge that the defect held. A relaxation stops, often at its first step in the second functional, once it is predicted to gain under 4 meV more in the first or 8 meV in the second, and that gain is counted. One that runs out of steps may have up to 50 meV left. The size correction (after Kumagai and Oba) uses a static permittivity of 8 to 20 by axis. Of two sites it is on the one that is lowest at a charge of +1, by 0.00 eV in PBEsol. Its other charges were started only there, and on another site its levels may differ.", "Only the nearest neighbours are listed, so longer bonds may be left out.", "A shallow level's depth isn't the hybrid's own, since the model takes its mass and permittivity from the study in r²SCAN.", "The remaining notes are on the crystal's structure and ground state.", "Without spin–orbit coupling, a narrow gap in r²SCAN+rVV10 of a compound of Sb, Te, Hg or Tl can be too wide as well as too narrow.", "With spin–orbit coupling a gap in r²SCAN+rVV10 is usually too narrow, so it needn't be nearer the real one than the gap without."], "caution": "Some of these results are doubtful; see the notes after them.", "structure": {"cell": {"a": 7.067, "b": 12.245, "c": 7.675, "beta": 107.58}, "sites": [["In", "4g", 0, 0.1669, 0], ["Si", "4i", 0.4477, 0, 0.8418], ["Te", "4i", 0.2461, 0, 0.2591], ["Te", "8j", 0.2449, 0.1696, 0.7413]], "relaxed_in": "r²SCAN+rVV10", "starting_structure": "a calculated one from the Alexandria database"}, "values": {"host_band_gap_eV": 1.1, "stable_charges": [1, 0], "further_charges_may_be_stable": true, "transition_levels": [{"charges": "+1/0", "above_valence_band_eV": 1.07, "below_conduction_band_eV": 0.03, "kind": "shallow donor"}]}, "ground_state": {"method": "r²SCAN+rVV10", "program": "our DFT code", "energy_above_hull_meV_per_atom": 0, "magnetic_order": "none"}, "notes_on_the_results": {"notes": ["VASP then ran HSE06 on two of the defect's structures and on the perfect cell, with the atoms held. Those are the states that were stable in r²SCAN or might become so, and the hybrid hasn't tested any other charge. The valence-band top is the perfect cell's highest level, moved by r²SCAN's step from its k-point to the true top, and the gap of 1.1 eV is HSE06's by our DFT code. These values leave out spin–orbit coupling, which narrows the ground state's gap by 0.14 eV.", "As the Fermi level rises through the gap, the defect's charge goes from +1 to 0. (+1/0) is shallow: no deeper state of its electron was found, and a hydrogen-like model with a calculated band mass of 0.45 free-electron masses binds it by roughly 0.029 eV. No negative state was found to be stable in the gap.", "Counting from the valence-band top, the study from r²SCAN+rVV10's energies, in the same gap, has (+1/0) shallow, about 0.029 eV from the conduction-band bottom by a hydrogen-like model.", "At a charge of +1, it has 1 Si at 2.51 Å, where Te had 1 Si at 2.51 Å and 2 In at 3.01 Å (of which 2 In are now 3.47 Å away).", "In HSE06 some of the charge is in a band at a charge of 0, so that state is left out.", "At a charge of −1 the extra electrons spread widely from each of the search's usual starting structures that settled in PBEsol, whose conduction band lies too low. So four distorted starting structures were relaxed again at a k-point where that band lies 0.24 eV higher. None gave a settled structure with those electrons localised in the gap. A DX centre isn't ruled out.", "These further numbers aren't settled. A state at a charge of 0 isn't counted, since some of the charge is in a band. If it is counted, then by HSE06's own states, at +1 and 0, (+1/0) lies 0.02 eV inside the conduction band. The energy of so spread an electron depends on the cell. At its one k-point, the perfect crystal's lowest empty level lies 0.16 eV above the conduction-band bottom, and the electron gains up to 0.08 eV by exchange with itself."], "on_the_method": {"known_error": "Twenty donors' levels were 0.13 eV from measured ones on average, but the eight deeper than 0.1 eV were 0.3 off and the worst 1.2."}}, "run_times": {"this_property": ["Our DFT code, r²SCAN single point, 2 runs (10 atoms): 6 s (30 k-points) and 16 s (135 k-points) on 4 vCPUs (AMD EPYC).", "Our DFT code, r²SCAN single point with band energies (10 atoms, 80 k-points, bands at 131 k-points): 10 s on 16 vCPUs (AMD EPYC).", "Our DFT code, r²SCAN single point with band energies, 2 runs (10 atoms, 80 k-points): 12 s (bands at 35 k-points) and 12 s (bands at 30 k-points) on 4 vCPUs (AMD EPYC).", "Our DFT code, HSE06 single point with band energies (10 atoms, 48 k-points, bands at 5 k-points): 2.3 min on 16 vCPUs (AMD EPYC).", "Our DFT code, r²SCAN single point with band energies (10 atoms, 4×4×4 k-mesh, bands at 4 k-points): 12 s on 4 vCPUs (AMD EPYC).", "Our DFT code, r²SCAN DFPT Γ-point phonons, permittivity and Born charges with their ground state (10 atoms, 80 k-points, 7×7×7 k-mesh for the density and further k-points of its own for the field's response): 2.3 min on 16 vCPUs (AMD EPYC).", "pydefect, finite-size charge corrections, 11 runs: 2 to 4 s each on 4 vCPUs (AMD EPYC), summing to 24 s.", "Its runs, timed or not, include those on the perfect crystal, and the semilocal search for the defect's structures."]}}